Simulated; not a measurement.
{"material": "Pca2₁ CoAsS(010) on I4/mmm KrF₂(101)", "family": "junctions of semiconductors and insulators", "design": {"substrate": "KrF2", "film": "CoAsS", "fit": 1}, "method": "One abrupt interface between two stoichiometric slabs in vacuum, at 0 K, with the film strained to the substrate. Indices are on the axes of each space group's standard setting. Each crystal was relaxed beforehand in r²SCAN+rVV10 in VASP. The learned potential PET-MAD ranked its faces and endings, and with D3 chose the arrangement, and but for magnetic metals and some other magnets set the film's thinning and inner displacements and each slab's far face, which DFT holds as they are. r²SCAN+rVV10 in our DFT code (PAW, 480 eV, dipole correction) relaxed up to 6 Å on each side of the interface, and the same atoms of each slab alone, for up to three pairs of endings. The values are those of the pair with the highest work of separation less the cost of its two cuts, which is the potential's less what the bare slabs gain in DFT. Band edges are those of the unstrained bulk crystals in HSE06, plus any spin–orbit shift from r²SCAN in VASP, lined up by the atoms' potentials in each slab's middle, and followed to the interface along any field there.", "check_against_measurements": {"summary": "The valence offsets were compared with published measurements on 103 pairs, whatever face was measured, and the conduction offsets on 40, many of them derived from measured gaps. They were 0.91 and 0.93 eV off (root mean square). Half of the valence offsets were within 0.38 eV, but 19 missed by over 1 eV, and the worst by 3.9 eV. Sorted afterwards, those with a face that is said to be made neutral by a partly filled plane, or with a warning of a field, did no better than predicting no change, and those with a gap of over 6 eV were about 1.2 eV off. The work and the dipole are unchecked. About a fifth of the library was added after this comparison: most of its magnets, ordered alloys and semimetals, every crystal of over 24 atoms, and those with Pr, Nd or a noble gas.", "properties": {"valence offset": {"bar": "missed, with a mean error in a change of 0.92 eV, against a bar of 0.35 and 1.76 for predicting no change", "least_change_taken_as_resolved": "0.95 eV"}, "conduction offset": {"bar": "missed, with a mean error in a change of 0.70 eV, against a bar of 0.35 and 1.42 for predicting no change", "least_change_taken_as_resolved": "0.95 eV"}}}, "known_limit": "Our DFT code often warns that a k-mesh, which is shifted off Γ, lacks the crystal's symmetry. For 107 bulk crystals with that warning, the HSE06 gaps were within 0.1 eV of VASP's. Its effect on the slabs is untested.", "warnings": ["Nothing tests how far the two crystals would react in time, or whether this interface could be grown. Other faces, endings or oxygen contents can give very different values."], "caution": "Some of these results are doubtful; see the notes after them.", "substrate": {"formula": "KrF2", "space_group": "I4/mmm", "lattice_lengths_A": [4.014, 4.014, 6.481], "face": "(101)", "cells_in_the_ending": 1, "outer_planes_before_relaxing": "F, Kr at 1.0 Å, F at 2.0 Å", "on_the_relaxed_bare_face": "each element's outermost atom lies at a depth of 0.0 Å for F and 1.0 Å for Kr", "hse06_gap_eV": 4.64, "r2scan_rvv10_gap_without_spin_orbit_coupling_eV": 3.28, "spin_orbit_coupling_included": true, "bare_ionisation_energy_eV": 9.95, "bare_electron_affinity_eV": 5.31}, "film": {"formula": "CoAsS", "space_group": "Pca2_1", "lattice_lengths_A": [5.544, 5.55, 5.539], "face": "(010)", "cells_in_the_ending": 1, "outer_planes_before_relaxing": "S₂, Co₂ at 0.6 Å, As₂ at 1.3 Å, As₂ at 2.8 Å", "on_the_relaxed_bare_face": "each element's outermost atom lies at a depth of 0.0 Å for S, 0.7 Å for Co and 1.2 Å for As", "note": "The lattice lengths are the unstrained crystal's, and the bare levels the strained film's.", "hse06_gap_eV": 1.78, "r2scan_rvv10_gap_without_spin_orbit_coupling_eV": 1.12, "spin_orbit_coupling_included": true, "bare_ionisation_energy_eV": 6.12, "bare_electron_affinity_eV": 4.34}, "fit": "2 cells of CoAsS(010) on 4 of KrF₂(101), with [10-1] along [10-1], in 61.2 Å² and 168 atoms; the film is strained by +2.4% and −2.7% in the plane and +0.2% along its normal", "values": {"valence_offset_eV": 0.83, "conduction_offset_eV": -2.03, "work_of_separation_J_per_m2": 1.73, "shortest_distance_across_A": 1.79, "interface_dipole_eV": -3.01, "alignment": "straddling (type I), with the lower conduction edge in CoAsS and the higher valence edge in CoAsS"}, "standard_errors": {}, "definitions": {"valence_offset_eV": "The film's valence edge less the substrate's.", "conduction_offset_eV": "The film's conduction edge less the substrate's.", "work_of_separation_J_per_m2": "The energy to part the interface into two relaxed slabs, with the film still strained.", "shortest_distance_across_A": "The shortest distance between an atom of the substrate and one of the film.", "interface_dipole_eV": "How far joining raises the film's levels against the substrate's, from where a common vacuum level puts them."}, "search": ["the learned potential PET-MAD, with D3's dispersion, relaxed 32 placings, and has a work of separation of 1.99 J/m² for this one", "KrF₂ ends, before relaxing and in one cell of its face, in F, Kr at 1.0 Å, F at 2.0 Å", "CoAsS ends, before relaxing and in one cell of its face, in S₂, Co₂ at 0.6 Å, As₂ at 1.3 Å, As₂ at 2.8 Å"], "other_endings": [], "bonding": "shortest distance across 1.79 Å (Co–F, the film's atom first); contacts within 1.17 times their covalent radii and 0.7 Å of both atoms' shortest: Co–F 6.5 per nm² at 1.79–1.94 Å", "structure": {"cell_A": [[0.0, 7.624, 0.0], [-8.028, 0.0, 0.0], [0.0, 0.0, 57.6]], "symbols": "F Kr F F Kr F F Kr F F Kr F F Kr F F Kr F F Kr F F Kr F F Kr F F Kr F F Kr F F Kr F F Kr F F Kr F F Kr F F Kr F F Kr F F Kr F F Kr F F Kr F F Kr F F Kr F F Kr F F Kr F S S Co Co As As As As Co Co S S S S Co Co As As As As Co Co S S S S Co Co As As As As Co Co S S S S Co Co As As As As Co Co S S S S Co Co As As As As Co Co S S S S Co Co As As As As Co Co S S S S Co Co As As As As Co Co S S S S Co Co As As As As Co Co S S", "substrate_atoms": 72, "positions_from_the_learned_potential_A": [[-4.03, 5.86, 7.09], [-4.03, 4.32, 8.21], [-2.02, 6.59, 9.33], [-2.02, 4.39, 10.87], [-4.02, 6.68, 12.02], [-4.01, 5.16, 13.17], [-2.01, 6.72, 14.57], [-2.01, 5.1, 15.57], [-4.01, 7.28, 16.58], [-4.01, 5.03, 17.98], [-2.01, 7.21, 18.99], [-2.01, 5.58, 20.0], [-4.01, 7.14, 21.39], [-3.98, 5.65, 22.6], [-3.88, 4.15, 23.76], [-1.66, 5.85, 25.53], [-6.99, 3.31, 26.24], [-4.88, 5.12, 28.65], [-2.02, 2.05, 7.09], [-2.02, 0.51, 8.21], [-0.01, 2.77, 9.33], [-0.01, 0.58, 10.87], [-2.01, 2.87, 12.02], [-2.01, 1.35, 13.17], [-0.0, 2.91, 14.57], [-0.0, 1.28, 15.57], [-2.01, 3.47, 16.58], [-2.01, 1.21, 17.98], [-0.0, 3.4, 18.99], [-8.03, 1.77, 20.0], [-2.01, 3.33, 21.39], [-1.99, 1.82, 22.53], [-1.96, 0.32, 23.71], [-6.83, 0.29, 26.89], [-4.39, 6.29, 26.93], [-0.78, 1.48, 28.82], [-0.02, 5.86, 7.09], [-0.02, 4.32, 8.21], [-6.03, 6.59, 9.33], [-6.03, 4.39, 10.87], [-0.01, 6.68, 12.02], [-8.03, 5.16, 13.17], [-6.02, 6.72, 14.57], [-6.02, 5.1, 15.57], [-8.03, 7.28, 16.58], [-0.0, 5.03, 17.98], [-6.02, 7.21, 18.99], [-6.02, 5.58, 20.0], [-0.0, 7.14, 21.39], [-0.05, 5.58, 22.48], [-0.17, 3.99, 23.52], [-6.12, 5.75, 24.74], [-2.9, 2.57, 26.44], [-1.69, 6.1, 28.79], [-6.04, 2.05, 7.09], [-6.04, 0.51, 8.21], [-4.03, 2.77, 9.33], [-4.02, 0.58, 10.87], [-6.03, 2.87, 12.02], [-6.02, 1.35, 13.17], [-4.01, 2.91, 14.57], [-4.01, 1.28, 15.57], [-6.02, 3.47, 16.58], [-6.02, 1.21, 17.98], [-4.01, 3.4, 18.99], [-4.01, 1.77, 20.0], [-6.02, 3.33, 21.39], [-6.08, 1.83, 22.6], [-6.16, 0.33, 23.77], [-3.97, 7.36, 25.51], [-0.26, 6.91, 26.2], [-5.58, 2.34, 28.83], [-5.53, 2.57, 50.5], [-0.5, 1.6, 50.51], [-7.65, 7.33, 49.82], [-7.5, 3.38, 49.82], [-1.53, 4.44, 49.31], [-6.5, 5.38, 49.3], [-4.5, 3.47, 47.75], [-7.55, 2.53, 47.74], [-1.51, 5.34, 47.04], [-1.57, 1.59, 47.05], [-2.59, 3.48, 46.45], [-7.55, 4.41, 46.45], [-5.55, 2.49, 45.01], [-0.59, 1.58, 45.01], [-7.58, 7.31, 44.39], [-7.53, 3.45, 44.39], [-1.52, 4.46, 43.67], [-6.49, 5.38, 43.67], [-4.48, 3.48, 42.23], [-7.54, 2.55, 42.22], [-1.51, 5.36, 41.5], [-1.55, 1.59, 41.51], [-2.6, 3.49, 40.89], [-7.55, 4.39, 40.89], [-5.55, 2.49, 39.45], [-0.59, 1.58, 39.45], [-7.58, 7.31, 38.83], [-7.53, 3.45, 38.83], [-1.52, 4.46, 38.11], [-6.49, 5.38, 38.11], [-4.48, 3.48, 36.67], [-7.54, 2.55, 36.66], [-1.51, 5.36, 35.94], [-1.55, 1.59, 35.95], [-2.6, 3.49, 35.33], [-7.55, 4.39, 35.33], [-5.55, 2.49, 33.88], [-0.6, 1.57, 33.87], [-7.58, 7.3, 33.29], [-7.53, 3.43, 33.3], [-1.52, 4.44, 32.55], [-6.5, 5.37, 32.52], [-4.44, 3.47, 31.06], [-7.55, 2.58, 31.02], [-1.51, 5.31, 30.44], [-1.6, 1.6, 30.44], [-2.54, 3.49, 29.81], [-7.56, 4.44, 29.79], [-1.51, 6.38, 50.5], [-4.52, 5.41, 50.51], [-3.64, 3.52, 49.82], [-3.49, 7.19, 49.82], [-5.54, 0.63, 49.31], [-2.48, 1.57, 49.3], [-0.48, 7.28, 47.75], [-3.53, 6.34, 47.74], [-5.52, 1.53, 47.04], [-5.58, 5.4, 47.05], [-6.6, 7.3, 46.45], [-3.54, 0.6, 46.45], [-1.53, 6.3, 45.01], [-4.61, 5.39, 45.01], [-3.56, 3.49, 44.39], [-3.52, 7.26, 44.39], [-5.54, 0.65, 43.67], [-2.47, 1.57, 43.67], [-0.46, 7.29, 42.23], [-3.53, 6.37, 42.22], [-5.52, 1.55, 41.5], [-5.57, 5.4, 41.51], [-6.62, 7.3, 40.89], [-3.54, 0.58, 40.89], [-1.53, 6.3, 39.45], [-4.61, 5.39, 39.45], [-3.56, 3.49, 38.83], [-3.52, 7.26, 38.83], [-5.54, 0.65, 38.11], [-2.47, 1.57, 38.11], [-0.46, 7.29, 36.67], [-3.53, 6.37, 36.66], [-5.52, 1.55, 35.94], [-5.57, 5.4, 35.95], [-6.62, 7.3, 35.33], [-3.54, 0.58, 35.33], [-1.53, 6.3, 33.88], [-4.6, 5.38, 33.88], [-3.57, 3.49, 33.3], [-3.52, 7.24, 33.31], [-5.54, 0.62, 32.56], [-2.49, 1.56, 32.54], [-0.44, 7.29, 31.05], [-3.54, 6.39, 31.04], [-5.51, 1.5, 30.45], [-5.63, 5.42, 30.42], [-6.56, 7.32, 29.81], [-3.53, 0.63, 29.81]], "relaxed_positions_A": [[-4.03, 5.86, 7.09], [-4.03, 4.32, 8.21], [-2.02, 6.59, 9.33], [-2.02, 4.39, 10.87], [-4.02, 6.68, 12.02], [-4.01, 5.16, 13.17], [-2.01, 6.72, 14.57], [-2.01, 5.1, 15.57], [-4.01, 7.28, 16.58], [-4.01, 5.03, 17.98], [-2.01, 7.21, 18.99], [-2.01, 5.58, 20.0], [-4.01, 7.14, 21.39], [-3.99, 5.56, 22.47], [-3.89, 3.99, 23.53], [-1.67, 5.73, 25.37], [-6.57, 3.22, 26.03], [-4.76, 5.1, 28.56], [-2.02, 2.05, 7.09], [-2.02, 0.51, 8.21], [-0.01, 2.77, 9.33], [-0.01, 0.58, 10.87], [-2.01, 2.87, 12.02], [-2.01, 1.35, 13.17], [0.0, 2.91, 14.57], [0.0, 1.28, 15.57], [-2.01, 3.47, 16.58], [-2.01, 1.21, 17.98], [0.0, 3.4, 18.99], [-8.03, 1.77, 20.0], [-2.01, 3.33, 21.39], [-2.0, 1.76, 22.46], [-1.98, 0.22, 23.57], [-6.88, 0.19, 26.87], [-4.38, 6.21, 26.77], [-0.79, 1.21, 28.68], [-0.02, 5.86, 7.09], [-0.02, 4.32, 8.21], [-6.03, 6.59, 9.33], [-6.03, 4.39, 10.87], [-0.01, 6.68, 12.02], [-8.03, 5.16, 13.17], [-6.02, 6.72, 14.57], [-6.02, 5.1, 15.57], [-8.03, 7.28, 16.58], [0.0, 5.03, 17.98], [-6.02, 7.21, 18.99], [-6.02, 5.58, 20.0], [0.0, 7.14, 21.39], [-0.03, 5.53, 22.41], [-0.11, 3.92, 23.42], [-6.05, 5.52, 24.74], [-2.66, 2.64, 26.3], [-1.65, 6.13, 28.64], [-6.04, 2.05, 7.09], [-6.04, 0.51, 8.21], [-4.03, 2.77, 9.33], [-4.02, 0.58, 10.87], [-6.03, 2.87, 12.02], [-6.02, 1.35, 13.17], [-4.01, 2.91, 14.57], [-4.01, 1.28, 15.57], [-6.02, 3.47, 16.58], [-6.02, 1.21, 17.98], [-4.01, 3.4, 18.99], [-4.01, 1.77, 20.0], [-6.02, 3.33, 21.39], [-6.09, 1.76, 22.48], [-6.18, 0.23, 23.59], [-4.01, 7.23, 25.32], [-0.28, 6.79, 26.08], [-5.45, 2.48, 28.72], [-5.55, 2.54, 50.37], [-0.52, 1.57, 50.38], [-7.67, 7.3, 49.69], [-7.52, 3.35, 49.69], [-1.55, 4.41, 49.18], [-6.51, 5.35, 49.17], [-4.52, 3.44, 47.62], [-7.57, 2.5, 47.61], [-1.53, 5.31, 46.91], [-1.59, 1.56, 46.92], [-2.61, 3.45, 46.32], [-7.57, 4.38, 46.32], [-5.57, 2.46, 44.88], [-0.61, 1.55, 44.88], [-7.59, 7.28, 44.26], [-7.55, 3.42, 44.27], [-1.54, 4.43, 43.54], [-6.5, 5.35, 43.54], [-4.5, 3.45, 42.1], [-7.56, 2.53, 42.1], [-1.53, 5.33, 41.37], [-1.57, 1.56, 41.38], [-2.62, 3.46, 40.76], [-7.57, 4.37, 40.76], [-5.57, 2.46, 39.32], [-0.61, 1.55, 39.32], [-7.59, 7.28, 38.7], [-7.55, 3.42, 38.71], [-1.54, 4.43, 37.98], [-6.5, 5.35, 37.98], [-4.5, 3.45, 36.54], [-7.56, 2.53, 36.54], [-1.53, 5.33, 35.81], [-1.57, 1.56, 35.82], [-2.62, 3.46, 35.2], [-7.57, 4.37, 35.2], [-5.56, 2.47, 33.75], [-0.61, 1.56, 33.75], [-7.58, 7.29, 33.15], [-7.56, 3.42, 33.13], [-1.54, 4.44, 32.43], [-6.51, 5.34, 32.41], [-4.42, 3.49, 31.01], [-7.54, 2.6, 30.88], [-1.54, 5.33, 30.25], [-1.59, 1.55, 30.25], [-2.49, 3.46, 29.77], [-7.56, 4.41, 29.56], [-1.53, 6.35, 50.37], [-4.53, 5.39, 50.38], [-3.66, 3.49, 49.69], [-3.51, 7.16, 49.69], [-5.56, 0.6, 49.18], [-2.5, 1.54, 49.17], [-0.5, 7.25, 47.62], [-3.55, 6.32, 47.61], [-5.54, 1.5, 46.91], [-5.6, 5.38, 46.92], [-6.62, 7.27, 46.32], [-3.56, 0.57, 46.32], [-1.55, 6.27, 44.88], [-4.63, 5.36, 44.88], [-3.58, 3.46, 44.26], [-3.54, 7.24, 44.27], [-5.55, 0.62, 43.54], [-2.49, 1.54, 43.54], [-0.48, 7.26, 42.1], [-3.55, 6.34, 42.1], [-5.54, 1.52, 41.37], [-5.59, 5.37, 41.38], [-6.63, 7.27, 40.76], [-3.56, 0.55, 40.76], [-1.55, 6.27, 39.32], [-4.63, 5.36, 39.32], [-3.58, 3.46, 38.7], [-3.54, 7.24, 38.71], [-5.55, 0.62, 37.98], [-2.49, 1.54, 37.98], [-0.48, 7.26, 36.54], [-3.55, 6.34, 36.54], [-5.54, 1.52, 35.81], [-5.59, 5.37, 35.82], [-6.63, 7.27, 35.2], [-3.56, 0.55, 35.2], [-1.55, 6.28, 33.76], [-4.62, 5.37, 33.75], [-3.57, 3.47, 33.16], [-3.54, 7.24, 33.14], [-5.55, 0.63, 32.43], [-2.49, 1.54, 32.41], [-0.4, 7.27, 31.01], [-3.54, 6.41, 30.91], [-5.53, 1.52, 30.22], [-5.61, 5.38, 30.28], [-6.49, 7.3, 29.79], [-3.55, 0.59, 29.57]], "largest_force_eV_per_A": 0.073}, "notes_on_the_results": {"warnings": ["The joined cell has next to no gap in r²SCAN, so the offsets depend on how the states there are filled.", "The joined cell has rearranged, moving an atom of F in KrF₂ by 2.8 Å, and another search could end elsewhere.", "The crystals have begun to react or mix, and the values include that. These atoms have lost at least half of their shortest bonds to their own crystal, and are bonded to the other: 3 F of KrF₂ (from Kr to Co).", "KrF₂ relaxed to a volume 8% under that of the measured structure from which it started."]}, "run_times": ["structure search with the learned potential PET-MAD and D3 (168 atoms): 763 s on 16 vCPUs (AMD EPYC).", "r²SCAN+rVV10 potentials and edges of a bulk crystal in our DFT code, 2 runs (3 to 12 atoms): 4 to 11 s each on 16 vCPUs (AMD EPYC, Intel Xeon).", "HSE06 band edges of a bulk crystal in our DFT code, 2 runs (3 to 12 atoms): 5 to 16 s each on 16 vCPUs (AMD EPYC).", "r²SCAN+rVV10 relaxation of a slab in our DFT code, 3 runs (72 to 168 atoms): 106 to 1,062 s each on 16 vCPUs (AMD EPYC, Intel Xeon).", "r²SCAN+rVV10 single point of a slab in our DFT code, 3 runs (72 to 168 atoms): 77 to 601 s each on 16 vCPUs (AMD EPYC, Intel Xeon)."]}